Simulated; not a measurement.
{"formula": "V5Ir4Pd", "space_group": "P4/mmm", "property": "magnetocrystalline anisotropy and orbital moments", "method": {"name": "r²SCAN with spin–orbit coupling, in the projected form, by second variation, summed by tetrahedra", "program": "dft", "known_error": "On 20 ferromagnetic metals in our tests, given their measured structures and orders, it had the measured easy direction for 16 and the anisotropy constant within a factor of two for 10, but another order can reverse its sign. r²SCAN has no unique form for spins that can tilt. On 60 random magnets with small cells, in the DFT code but with smearing, older PAW data and coarser k-meshes, the spin–orbit part in its multicollinear form, which we trust less, differed from the projected form's by a median of 21%, and had the other sign for 6. In the projected form, second variation came within 10% of self-consistent runs for 56 of the 58 of those that had both."}, "notes": ["With so heavy an element, second variation can be a third off a self-consistent result.", "The anisotropy is for 0 K, and includes the dipolar energy. We haven't tested the orbital moments against measurements.", "The remaining notes are on the crystal's structure and ground state.", "r²SCAN can give a metal moments that are too large, or that the real one lacks, and can choose the wrong order."], "structure": {"cell": {"a": 2.733, "c": 18.434}, "sites": [["V", "1a", 0, 0, 0], ["V", "2g", 0, 0, 0.1981], ["V", "2g", 0, 0, 0.3947], ["Ir", "2h", 0.5, 0.5, 0.0986], ["Ir", "2h", 0.5, 0.5, 0.2967], ["Pd", "1d", 0.5, 0.5, 0.5]], "relaxed_in": "r²SCAN", "starting_structure": "a calculated one from the Alexandria database"}, "values": {"anisotropy_constant_MJ_per_m3": 0.47, "anisotropy_energy_meV_per_magnetic_atom": 0.2, "easy_axis": "c", "direction_is_clear_of_the_k_point_error": true, "orbital_moments_μB": {"spins along c": {"V2": 0.0, "V3": 0.003}, "spins along a": {"V2": -0.002, "V3": 0.002}}}, "ground_state": {"method": "r²SCAN", "program": "dft", "energy_above_hull_meV_per_atom": 66, "magnetic_order": "antiferromagnetic"}, "notes_on_the_results": {"notes": ["In the calculated order, spins are opposed in all of the V3–V3 pairs at 2.73 Å and in none at 3.87 Å. An element's sites are numbered as they come in the structure. The real crystal's pattern can be another.", "Spin–orbit coupling is added to the collinear state by second variation. In r²SCAN the spin moments within atomic spheres are V2 ±0.10, V3 ±0.80 μB.", "The easy axis is c. Spins at right angles to it, along a, cost 0.203 meV per magnetic atom more, so K = 0.47 MJ/m³, to within about 0.05 from the k-points and how they are summed.", "In meV per magnetic atom, the energy along a less that along c is made of +0.154 from spin–orbit coupling in second variation with smearing, +0.044 from removing the smearing and +0.005 from the dipolar fields between the atoms (without a sample's shape). Half the change in each element's spin–orbit energy is V +0.026, Ir +0.106, Pd +0.006. That splits what two elements cause together equally between them, and would add up to the first part if second order were exact.", "Orbital moments are means over a site's atoms, projected on orthogonalised (Löwdin) atomic orbitals, in second variation, and positive where parallel to the atom's spin.", "The dipolar part is summed over the spin density of the run without spin–orbit coupling. It leaves out each atom's field on itself, taking an atom to be all the points that lie nearest to it.", "In its projected form, r²SCAN sees the spin density only along the direction that is being tested, so a tilt of the spins away from that direction has no exchange field.", "The finest k-mesh has 1,352 points. The directions' energies are summed on it by tetrahedra, which have no smearing but converge more slowly with the k-mesh. The density, the spin and orbital moments and the elements' shares have a Gaussian smearing of 0.1 eV. The PAW data and the cutoff, of 627 eV, are the defaults of the DFT code."]}, "run_times": {"this_property": ["r²SCAN single point (20 atoms, 169 k-points, spin-polarised): 52 s on 8 vCPUs (Intel Xeon).", "NumPy and SciPy, dipolar sum over the spin density: 10 s on 8 vCPUs (Intel Xeon).", "r²SCAN single point with force-theorem magnetic anisotropy, continued from the converged state, 2 runs (20 atoms, 169 k-points, spin-polarised): 1.8 min and 6.9 min (1,352-point k-mesh for the non-self-consistent bands) on 8 vCPUs (Intel Xeon).", "Together these used 78 vCPU-minutes."]}}